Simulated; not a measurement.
{"property": "capture of carriers at a defect's level", "host": "monoclinic HfO₂", "formula": "HfO2", "space_group": "P2_1/c", "defect": "Nb on a site of Hf next to an interstitial F", "symbol": "Nb_Hf–F_i", "level": "(0/-1)", "method": "Every value is calculated by DFT, and not measured, in our plane-wave PAW DFT code. Each is under its method's name: the screened hybrid HSE06; DD-r²SCAN, which is r²SCAN with a share of 1/ε∞ = 0.22 of unscreened exact exchange; the middle-range hybrid HISS; or plain r²SCAN, whose gap is too narrow. The cell has 144 sites, on r²SCAN's lattice, with one mean-value k-point and smooth cutoffs centred on 510 eV (HSE06 and HISS) and 570 eV (DD-r²SCAN and r²SCAN). Each charge's start came from a search of many sites, shapes and spins in r²SCAN and HSE06, on an earlier build. HSE06 relaxed those starts. To find two states that a downhill path joins, one charge's structure is then given the other charge and relaxed. Each method relaxed both states at those spins, and followed each along the line through the minima, with closed shells kept unpolarised. Lower electronic states were searched for at both minima's structures, and not at the other points. The points take a looser SCF tolerance than the default, which moved a test's energy by under 0.2 meV. Where the carrier leaves its orbital on the defect, the difference of the two curves is extended as a straight line. Levels have Kumagai and Oba's correction (Phys. Rev. B 89, 195205), and count from that method's own band edges. The ions beyond the cell are added, as a second vibration that a point charge displaces, to the relaxation energies, Huang–Rhys factors, light, barriers and cross-sections. Cross-sections follow Alkauskas, Yan and Van de Walle (Phys. Rev. B 90, 075202), on each method's anharmonic curves. All take HSE06's electron–phonon coupling with the bands within 26 meV of the edge, uncorrected for the cell's charge, and a point charge's Sommerfeld factor at HSE06's harmonic mean mass. That analysis is by our own code. There is no spin–orbit coupling, dispersion term, vibrational entropy or narrowing of the gap by vibrations.", "lab_check": {"result": "This kind missed most of the marks that were set before it was compared with measurements. Only its levels passed. The figures are HSE06's, mostly for Si, Ge and GaN, and no gate oxide or silicon nitride was checked.", "levels": "Passed in HSE06 and DD-r²SCAN, and missed in the other two. 55 of 57 were found, and missed by 0.13 eV on average (10% of the gap), and by up to 0.67. DD-r²SCAN's missed by 0.13, HISS's by 0.18 and r²SCAN's by 0.28. Differences within a host missed by 0.14 eV, which is 90% of their mean size, though those over 0.2 eV had the right sign in 93% of pairs. The only three in oxides (Ga₂O₃ and ZnO) were all about 0.4 eV too shallow (34 to 71% of their depth). HSE06's gaps of GaN and AlN are 8% too narrow, and the other hybrids' 5 to 16% too wide. Oxides' gaps may be further off.", "relaxation_energies": "Missed. 20 were too large by 0.17 eV on average (53% of the measured mean), as an offset and not a factor, and the other hybrids' were larger still. In GaN about 0.07 eV of that comes from how the measured ones are defined. Changes within a host were good to 28%, and those over 0.1 eV had the right sign in 96% of pairs. Ten phonon energies were 37% too low, largely as they leave out the ions beyond the cell.", "light": "Missed. All 16 energies were too low, by 0.45 eV on average (17%; DD-r²SCAN's missed by 12% and HISS's by 11%) and by up to 1.3 in ZnO, though changes over 0.2 eV within a host all had the right sign. Ten widths in GaN were within 11% on average, but their order was unreliable.", "cross_sections": "Missed badly. 30 of 44 got a value. The 16 that release under three times their relaxation energy were off by a median factor of 10, and by up to 10⁵. The other 14 were off by a median factor of about 6,000, and by up to 10¹⁰ or more, nearly all too low, as were all 7 at attractive centres.", "barriers": "Missed. The cross-sections' own had a value for only 11, which missed by 0.02 eV on average, or as much as their size. Of the 16 classical barriers on the curves, 8 were under 0.1 eV, and the rest were 0.12 to 2.3 eV. So a high barrier or a small cross-section here doesn't show that the real capture is slow."}, "known_error": "A random sample, of 69 levels of 25 defects, was repeated in HSE06 in a cell about twice as large, at one k-point. In gaps over 2 eV the levels moved by 0.3% of the gap on average, the relaxation energies by 1.5% of their mean and the barriers by 5% of theirs. In narrower gaps those were 1.3%, 7% and 27%, the last mostly in a few cases. Cross-sections typically moved under twofold, but at worst by over 10⁵ (in Ge). By the later, fuller set of those repeats, about one in nine distances between the minima, and one in seven Huang–Rhys factors, moved by 10% or more. Searching 26 crossings in all coordinates changed their barriers by about 20% of their mean, and lowered 5 by over 0.1 eV. In a small cell, VASP's HSE06 repeated 172 sums of the two relaxation energies to 0.3% of their mean in the wider gaps, and to 0.5% in the narrower. In one more it ended in another electronic state, and was 55% higher. A barrier that rests on an extended curve is rough. Searching 61 defects again, with three times the random moves, found a lower state at 7 of their 183 stable charges (4%).", "definitions": "Q is the mass-weighted distance along the straight line from the higher charge's minimum (x = 0) to the lower's (x = 1). A charge's relaxation energy is its energy at the other's structure above its own minimum. Its phonon energy is from the cell's curvature along Q about that minimum, and its Huang–Rhys factor counts the phonons in its relaxation. A barrier on the curves is the least classical energy at which the two states meet, with the carrier at its band's edge. Tunnelling or a crossing off the line can make a real activation energy far lower, and a repulsive centre's field adds to it. Marcus's is (released − λ)²/4λ, for the mean relaxation energy λ, where the two are within twofold. A capture is inverted if it releases more than the final charge's relaxation energy. Light's energies are vertical ones, between the level and that band's edge. They're given where they lie in the gap and both charges keep the carrier on the defect, and don't show that it glows. A width is at half height, for a Gaussian. It takes one vibration along the line for all those in the cell, and so is narrower than they would give wherever soft and stiff ones both take part. A cross-section is for direct capture by many phonons alone, into one final structure, and is the coefficient over √(3kT/m), with the density-of-states mass. It leaves out capture through excited or hydrogen-like states, other vibrations, Auger capture and light, so a real one can be far larger. The carrier is taken to be in its band, though many oxides trap holes by themselves. A host's atom between the sites, with an empty site beside it, has sometimes just swung aside by about 1 Å, with its bonds whole. A small v is a vacancy.", "notes_with_values_in_HSE06_unless_they_name_another_method": ["In this host HSE06 traps a hole with no defect, about 0.11 eV from its band's edge. So a defect binds one only by as much as its level is deeper than that.", "Some of these results are doubtful; see the notes after them."], "band_gap_eV": {"HSE06": 5.72, "DD-r²SCAN": 6.58, "HISS": 6.58, "r²SCAN": 4.59}, "level_above_valence_band_eV": {"HSE06": 3.68, "DD-r²SCAN": 4.03, "HISS": 4.05, "r²SCAN": 3.04}, "distance_between_the_minima_u½Å": {"HSE06": 3.44, "DD-r²SCAN": 3.65, "HISS": 3.67, "r²SCAN": 3.31}, "longest_move_of_an_atom_Å": {"HSE06": 0.38, "DD-r²SCAN": 0.42, "HISS": 0.43, "r²SCAN": 0.35}, "part_of_each_relaxation_energy_from_ions_beyond_the_cell_eV": 0.28, "states": [{"charge": 0, "net_spin_μB": 0, "structure_in_HSE06": "One Nb lies on a 7-fold site of Hf, with 7 O at 1.91 to 2.28 Å. One F lies between the sites, with 3 Hf at 2.12 to 2.59 Å and 7 O at 2.21 to 2.70 Å. Those two atoms are 2.90 Å apart.", "relaxation_energy_eV": {"HSE06": 1.02, "DD-r²SCAN": 1.06, "HISS": 1.11, "r²SCAN": 0.93}, "phonon_energy_meV": {"HSE06": 25, "DD-r²SCAN": 25, "HISS": 26, "r²SCAN": 24}, "Huang_Rhys_factor": {"HSE06": 33.0, "DD-r²SCAN": 34.0, "HISS": 35.0, "r²SCAN": 30.0}}, {"charge": -1, "net_spin_μB": 1, "structure_in_HSE06": "One Nb lies on a 7-fold site of Hf, with 7 O at 2.01 to 2.35 Å and 1 F at 2.50 Å. One F lies between the sites, with 2 Hf at 2.15 to 2.25 Å, 6 O at 2.26 to 2.62 Å and 1 Nb at 2.50 Å. Those two atoms are 2.50 Å apart.", "relaxation_energy_eV": {"HSE06": 1.09, "DD-r²SCAN": 1.14, "HISS": 1.19, "r²SCAN": 1.01}, "phonon_energy_meV": {"HSE06": 25, "DD-r²SCAN": 24, "HISS": 25, "r²SCAN": 25}, "Huang_Rhys_factor": {"HSE06": 36.0, "DD-r²SCAN": 38.0, "HISS": 40.0, "r²SCAN": 33.0}}], "electron_capture": {"reaction": "Nb_Hf–F_i(0) + e⁻ → Nb_Hf–F_i(-1)", "centre": "neutral", "energy_released_eV": {"HSE06": 2.04, "DD-r²SCAN": 2.55, "HISS": 2.53, "r²SCAN": 1.55}, "barrier_on_the_curves_eV": {"r²SCAN": 0.09}, "Marcus's_barrier_eV": {"HSE06": 0.23, "DD-r²SCAN": 0.48, "HISS": 0.41, "r²SCAN": 0.09}, "emitted_light_eV": {"HSE06": 0.95, "DD-r²SCAN": 1.41, "HISS": 1.34, "r²SCAN": 0.54}, "its_width_at_0_K_eV": {"HSE06": 0.48, "DD-r²SCAN": 0.48, "HISS": 0.49}, "absorbed_light_that_frees_the_carrier_eV": {"HSE06": 3.05, "DD-r²SCAN": 3.61, "HISS": 3.64, "r²SCAN": 2.48}, "doubts_on_the_cross_section": "With the coupling at Nb_Hf–F_i(0) instead, HSE06 gives 4.4e-18 cm².", "direct_multiphonon_cross_section_at_300_K_cm²": {"HSE06": 5.1e-17, "DD-r²SCAN": 9.2e-20, "HISS": 3.7e-19, "r²SCAN": 1.9e-15}, "its_range_among_the_hybrids_in_decades": 2.7, "in_HSE06": {"coupling_eV_per_u½Å": 0.023, "coupling_taken_at": "Nb_Hf–F_i(-1)", "Sommerfeld_factor_at_300_K": 1.0, "coefficient_at_300_K_cm³_per_s": 4.8e-10, "cross_section_cm²": {"150 K": 2e-17, "450 K": 1.3e-16}, "its_activation_energy_near_300_K_eV": 0.05}}, "hole_capture": {"reaction": "Nb_Hf–F_i(-1) + h⁺ → Nb_Hf–F_i(0)", "centre": "attractive", "energy_released_eV": {"HSE06": 3.68, "DD-r²SCAN": 4.03, "HISS": 4.05, "r²SCAN": 3.04}, "barrier_on_the_curves_eV": {"HSE06": "over 2.5", "DD-r²SCAN": "over 2.5", "HISS": "over 2.5"}, "Marcus's_barrier_eV": {"HSE06": 1.64, "DD-r²SCAN": 1.95, "HISS": 1.83, "r²SCAN": 1.11}, "emitted_light_eV": {"HSE06": 2.67, "DD-r²SCAN": 2.97, "HISS": 2.94, "r²SCAN": 2.11}, "its_width_at_0_K_eV": {"HSE06": 0.45, "DD-r²SCAN": 0.45, "HISS": 0.46, "r²SCAN": 0.44}, "absorbed_light_that_frees_the_carrier_eV": {"HSE06": 4.77, "DD-r²SCAN": 5.17, "HISS": 5.23, "r²SCAN": 4.04}, "doubts_on_the_cross_section": "In HSE06 the capture releases over three times its relaxation energy, where one vibration gives far too little, and other routes usually take over. An attractive centre often captures much faster through its hydrogen-like states.", "direct_multiphonon_cross_section_at_300_K_cm²": {"HSE06": "under 1e-24", "DD-r²SCAN": "under 1e-24", "HISS": "under 1e-24", "r²SCAN": "under 1e-24"}, "in_HSE06": {"coupling_eV_per_u½Å": 0.017, "coupling_taken_at": "Nb_Hf–F_i(0)", "Sommerfeld_factor_at_300_K": 15.0}}, "agreement_between_methods": {"the_level_lies": {"in the gap's upper half": "HSE06, DD-r²SCAN, HISS and r²SCAN"}, "the_lower_barrier_on_the_curves_is": {"the electron's": "HSE06, DD-r²SCAN, HISS and r²SCAN"}, "the_electron's_capture_is": {"inverted": "HSE06, DD-r²SCAN, HISS and r²SCAN"}, "the_hole's_capture_is": {"inverted": "HSE06, DD-r²SCAN, HISS and r²SCAN"}, "range_of_λ_among_the_hybrids_as_percent_of_its_mean": 9}, "atoms_in_HSE06": {"orbital_that_takes_the_carrier": "By Löwdin's projections at x = 0.5 and one k-point, which can make like atoms differ, it has 76% on Nb1 (mostly d), and 1% on the half of the atoms that is furthest from the defect.", "bonds_and_near_distances_that_change_most_Å_from_0_to_-1": ["Nb1–F1 2.898 → 2.497", "Hf3–F1 2.588 → 2.986", "Hf2–O1 2.219 → 2.089", "O1–Nb1 1.909 → 2.034", "Hf4–O5 2.364 → 2.242", "O5–Nb1 2.067 → 2.171"], "columns": "atom | place at x = 0, in Å from the defect's middle | move to x = 1, in Å | moments at x = 0 and 1, in μB | Bader charges likewise", "nearest_atoms": ["Nb1 | 1.34 0.21 -0.52 | -0.09 -0.03 0.02 | 0.00 0.80 | 2.93 2.56", "F1 | -1.34 -0.21 0.52 | 0.37 0.03 0.09 | 0.00 0.01 | -0.80 -0.81", "O1 | 0.02 -1.09 -0.99 | -0.03 -0.20 -0.12 | 0.00 0.02 | -1.23 -1.30", "O2 | 0.28 1.66 0.15 | 0.06 0.19 0.01 | 0.00 0.02 | -1.26 -1.31", "O3 | 0.64 0.87 -2.34 | -0.08 0.03 0.01 | 0.00 0.03 | -1.31 -1.32", "O4 | 2.87 1.28 -1.40 | -0.02 0.01 -0.02 | 0.00 0.01 | -1.36 -1.38", "O5 | 1.97 -1.19 0.87 | -0.03 -0.10 0.08 | 0.00 0.03 | -1.37 -1.40", "Hf1 | -1.97 -0.20 2.54 | 0.05 -0.01 -0.01 | 0.00 0.00 | 2.79 2.79", "Hf2 | -1.50 -2.31 0.05 | 0.06 0.01 -0.03 | 0.00 0.00 | 2.80 2.78", "O6 | -2.73 1.38 1.23 | 0.03 -0.05 -0.04 | 0.00 0.00 | -1.38 -1.39", "O7 | 2.51 -1.32 -1.70 | 0.00 -0.02 0.01 | 0.00 0.01 | -1.38 -1.38", "O8 | 2.50 1.25 1.15 | 0.01 -0.01 0.03 | 0.00 0.01 | -1.38 -1.39", "O9 | -3.28 -1.32 0.99 | 0.12 0.04 -0.04 | 0.00 0.00 | -1.39 -1.40", "O10 | -0.89 -1.93 2.05 | -0.02 -0.06 0.04 | 0.00 0.00 | -1.35 -1.35", "Hf3 | -3.72 0.21 -0.41 | -0.02 0.01 -0.02 | 0.00 0.00 | 2.78 2.77", "Hf4 | 0.91 -2.84 2.18 | 0.01 0.00 0.01 | 0.00 0.00 | 2.75 2.75"]}, "curves_in_HSE06": {"columns": "x | Q in u½Å | the cell's energy in eV above its own minimum, of Nb_Hf–F_i(0) | of Nb_Hf–F_i(-1). Brackets mark a point that the curve leaves out, as one charge's electrons are changing their state there or before it, and a dash one that wasn't obtained.", "points": ["-1.41 | -4.85 | 2.644 | –", "-1.09 | -3.74 | 1.435 | (3.571)", "-0.76 | -2.61 | 0.634 | 2.595", "-0.41 | -1.43 | 0.173 | 1.636", "0.00 | 0.00 | 0.000 | 0.806", "0.25 | 0.86 | 0.053 | 0.456", "0.50 | 1.72 | 0.199 | 0.206", "0.75 | 2.58 | 0.427 | 0.053", "1.00 | 3.44 | 0.734 | 0.000", "1.41 | 4.85 | 1.421 | 0.155", "1.80 | 6.19 | 2.321 | 0.622", "2.17 | 7.49 | 3.473 | 1.424", "2.55 | 8.77 | 4.968 | 2.630"]}, "host_crystal": {"primitive_cell_Å": ["5.1136 0.0000 -0.0068", "0.0000 5.1816 0.0000", "-0.8647 0.0000 5.2237"], "supercell_matrix": [[-1, 2, -1], [1, 2, 1], [2, -1, -1]], "nearest_image_Å": 12.4, "means_over_directions_in_r²SCAN": {"optical_permittivity": 4.55, "static_permittivity": 17.6, "mean_longitudinal_optical_phonon_meV": 83}, "masses_of_one_band_and_valley_in_HSE06": {"electron": {"density_of_states": 1.6, "harmonic_mean": 1.3}, "hole": {"density_of_states": 3.1, "harmonic_mean": 2.7}}}, "notes_on_the_results": {"notes_with_values_in_HSE06_unless_they_name_another_method": ["This Nb_Hf–F_i(0) lies 0.28 eV above the lowest that was found at that charge, and so is metastable. The level between the two charges' lowest states is at 3.96 eV from the valence band's edge."]}, "run_times": ["HSE06 relaxation and search for lower electronic states in our DFT code, 4 runs (145 atoms): 30 to 84 s each on one H100.", "HSE06 in our DFT code: both charges' relaxations, the points of both curves, and the searches for lower electronic states (145 atoms): 278 s on one H100.", "HSE06 relaxation of the perfect supercell, and band edges in the primitive cell, in our DFT code (144 atoms): 19 s on one H200.", "HSE06 electron–phonon couplings with the band edges in our DFT code (145 atoms): 168 s on one H100.", "DD-r²SCAN in our DFT code: both charges' relaxations, the points of both curves, and the searches for lower electronic states (145 atoms): 365 s on one H100.", "DD-r²SCAN relaxation of the perfect supercell, and band edges in the primitive cell, in our DFT code (144 atoms): 26 s on one H200.", "HISS in our DFT code: both charges' relaxations, the points of both curves, and the searches for lower electronic states (145 atoms): 428 s on one H100.", "HISS relaxation of the perfect supercell, and band edges in the primitive cell, in our DFT code (144 atoms): 49 s on one H200.", "r²SCAN in our DFT code: both charges' relaxations, the points of both curves, and the searches for lower electronic states (145 atoms): 1,184 s on 32 vCPUs (AMD EPYC 9755).", "r²SCAN relaxation of the perfect supercell, and band edges in the primitive cell, in our DFT code (144 atoms): 21 s on 32 vCPUs (AMD EPYC)."]}